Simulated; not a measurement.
{"material": "amorphous SiO₂/largely crystalline HfO₂ with an oxide layer of 75% Ta and 25% P", "family": "dipole layers between amorphous silica and largely crystalline hafnia", "design": {"dopant": "Ta", "codopant": "P", "share": 25}, "added_cations_1e14_per_cm2": {"P": 1.81, "Ta": 5.44}, "method": "Learned potentials made this structure. NEP89 quenched the two films, and PET-MAD relaxed them, and then, with every mass set to 25 u, melted the middle of the stack at 5000 K, held it at 3200 K for 4.5 ps, cooled it to 1400 K in 9 ps and then to 100 K, and relaxed it. r²SCAN at 500 eV (PAW, Γ point, dipole correction) then relaxed it for up to 12 steps, towards 0.12 eV/Å. Atoms tagged 0 stayed where the potentials put them, and those tagged 2 moved as one body. The undoped stacks' and crystalline oxides' values were calculated beforehand in the DFT code, with the same PAW files. A threshold shift is the vacuum step of a blank, which is the same stack with a layer of HfO₂, less this stack's. In trials with P alone, no chain of bonds joined the silica to the hafnia in 3 of 16 cells. The shift of such a cell is that of two separate faces with the oxide between them, and not of a bonded gate stack.", "check_against_measurements": "This method missed its check: for six elements, differences between mean shifts were 0.32 V off, where 0.25 was allowed and predicting no change gives 0.44. That supports a large change's direction, and not its size. The other quantities are unchecked.", "limits": "There is no silicon channel, gate metal or fixed charge, and the layer was put at the interface by hand. The potentials have no explicit long-range electrostatics. PET-MAD's energies favour large dipoles more than r²SCAN's do, so it probably exaggerates differences between layers. The slab's free faces can set its gap. The melt's height is fixed by an assumed volume for each oxide, which the added thickness mostly repeats.", "note": "This is one small glass. Its step scatters from glass to glass by 0.6 to 1.2 V, depending on the layer, so only the mean of many is a prediction. A state's shares are as the DFT code divides it among the atoms, and another division would give other shares.", "zero_of_the_shifts": "The blank only adds HfO₂ to HfO₂, which should shift nothing, yet its vacuum step lies 0.26 ± 0.05 V from that of the stack with no layer, for an unknown cause. So the zero of these shifts is unsure by about that much, and those from the blank were mostly more negative than the measured ones. This layer's mean shift is negative from the blank and positive from the stack with no layer, so the calculation doesn't show which way it moves a threshold.", "threshold_shift_of_all_cells_V": {"mean": -0.209, "standard_error": 0.077, "cells": 125, "mean_from_the_stack_with_no_layer": 0.042}, "r2SCAN": {"vacuum_step_hafnia_less_silica_eV": -2.298, "slab_gap_eV": 3.309, "highest_filled_state_shares": {"O": 0.94, "Si": 0.0, "Hf": 0.0, "Ta": 0.01, "P": 0.04}, "lowest_empty_state_shares": {"O": 0.36, "Si": 0.0, "Hf": 0.19, "Ta": 0.45, "P": 0.0}, "threshold_shift_V": 0.457, "largest_force_left_eV_per_angstrom": 0.095, "dopants": {"P": {"effective_coordination_number": 3.88, "oxygen_bond_angstrom": 1.536, "share_of_its_oxygens_on_Si": 0.12, "share_of_its_oxygens_on_Hf": 0.38}, "Ta": {"effective_coordination_number": 5.42, "oxygen_bond_angstrom": 1.948, "share_of_its_oxygens_on_Si": 0.14, "share_of_its_oxygens_on_Hf": 0.62}}, "Si_O_Si_bridges": 45, "oxygens_on_one_Si": 6, "O_O_bonds": 0}, "structure_from_the_learned_potentials": {"cell_angstrom": [10.5, 10.5, 30.0], "elements": "O Si O Si O O Si Si O Si O Si O O O O Si O O O O Si Si O O O Si O O O O O Si O O O O Si O O O O Si O O Si Si Si O O O Si O O Si O O O O O O Si Si O O O O O Si Si Si Si O Hf O O Hf O O O Hf Hf O O O Hf O Hf O Hf O O Hf O O O O Hf O O O O O Hf Hf O O Hf Hf O O Hf Hf O Hf O O Hf O O O O O O O O Hf O Hf O Hf O O O O O O Hf O O O Hf Hf Hf Ta O O O O Ta O O Ta P O Ta O O Ta Ta O O P O O O O O O O O O", "tags": "0011100001111100010101111001100101010111011010111111001101100000000000111122222221121211112122221211111121212222222221211112222111221212111121111111111111111111111111111111", "positions_angstrom": [[10.264, 2.8, 5.399], [2.263, 7.018, 6.944], [1.538, 7.79, 18.39], [8.338, 1.766, 11.052], [3.915, 7.716, 10.827], [3.798, 2.827, 8.189], [10.419, 5.594, 7.439], [8.931, 3.667, 5.908], [3.517, 6.931, 5.941], [5.17, 8.41, 11.555], [4.433, 1.123, 10.047], [3.753, 2.556, 9.76], [7.824, 5.439, 12.466], [5.896, 9.45, 10.586], [2.628, 7.058, 8.524], [5.298, 7.05, 7.764], [6.586, 6.3, 8.357], [5.834, 1.184, 13.501], [7.691, 7.498, 8.422], [8.768, 6.867, 10.646], [1.378, 5.684, 6.76], [0.153, 0.569, 12.431], [5.383, 10.181, 13.994], [9.251, 2.398, 9.875], [0.907, 0.062, 11.073], [4.754, 1.205, 6.247], [3.985, 2.627, 6.584], [7.033, 1.232, 10.255], [0.742, 2.014, 12.884], [5.816, 10.239, 8.218], [1.142, 0.468, 6.03], [2.076, 6.405, 16.355], [9.658, 3.0, 8.469], [4.717, 9.254, 12.864], [2.437, 2.69, 6.036], [2.447, 4.054, 12.661], [10.167, 6.987, 8.216], [7.344, 6.322, 11.224], [4.354, 3.82, 10.651], [6.746, 9.458, 14.53], [7.506, 3.908, 5.122], [1.343, 8.131, 10.451], [5.813, 0.301, 9.752], [3.308, 9.922, 7.34], [10.284, 4.394, 12.636], [5.055, 7.336, 6.177], [0.605, 9.478, 9.918], [9.067, 7.621, 9.25], [6.547, 5.742, 9.897], [8.119, 2.922, 12.142], [9.53, 9.107, 9.677], [2.812, 4.207, 11.11], [1.452, 8.335, 6.436], [1.031, 9.946, 8.436], [2.574, 7.151, 10.123], [2.223, 2.882, 10.288], [5.306, 8.948, 5.954], [2.31, 5.655, 10.648], [6.319, 7.354, 11.939], [5.923, 6.235, 5.312], [10.247, 4.506, 8.622], [1.723, 9.815, 7.014], [6.281, 4.722, 5.883], [6.855, 5.044, 7.372], [4.933, 3.802, 5.955], [8.547, 2.899, 7.291], [9.44, 5.187, 6.218], [0.447, 2.175, 7.884], [0.943, 2.064, 6.315], [4.836, 10.209, 6.912], [1.031, 3.555, 13.266], [8.684, 4.192, 12.958], [7.367, 9.467, 17.525], [0.282, 9.296, 19.375], [0.466, 6.333, 24.815], [0.46, 8.775, 24.876], [9.215, 2.387, 24.454], [2.211, 6.382, 22.856], [3.961, 6.332, 24.813], [2.212, 1.135, 22.872], [2.211, 7.628, 24.445], [3.716, 3.791, 19.185], [6.818, 6.984, 16.192], [9.212, 9.107, 23.063], [4.15, 5.215, 17.725], [5.714, 2.387, 24.454], [3.108, 3.004, 17.172], [5.637, 1.552, 20.79], [0.249, 10.075, 17.572], [2.155, 6.5, 20.605], [5.709, 6.386, 22.855], [0.504, 5.14, 21.193], [0.464, 4.969, 23.338], [2.212, 3.853, 23.057], [7.463, 8.775, 24.878], [0.463, 3.531, 24.873], [4.044, 10.49, 21.191], [9.212, 7.631, 24.446], [7.504, 10.458, 21.274], [3.768, 7.727, 20.498], [3.942, 0.415, 17.88], [1.873, 5.102, 19.054], [3.985, 5.211, 20.92], [9.169, 6.655, 20.734], [3.962, 10.221, 23.354], [8.999, 0.018, 19.352], [9.215, 6.383, 22.859], [1.809, 4.416, 16.608], [7.464, 10.223, 23.356], [5.714, 3.857, 23.059], [7.464, 1.089, 24.831], [2.213, 2.384, 24.454], [0.462, 10.221, 23.355], [9.216, 3.853, 23.055], [7.466, 4.969, 23.336], [0.466, 1.088, 24.831], [3.96, 8.773, 24.874], [9.146, 1.38, 20.835], [3.964, 1.087, 24.83], [0.521, 7.68, 20.791], [5.624, 3.049, 19.249], [7.422, 5.28, 21.219], [0.332, 10.499, 21.185], [5.714, 9.111, 23.067], [7.466, 3.532, 24.869], [5.713, 1.139, 22.872], [5.712, 7.629, 24.445], [7.425, 2.542, 20.97], [7.502, 3.968, 19.423], [3.813, 2.47, 20.86], [3.962, 4.969, 23.338], [2.211, 9.108, 23.063], [7.378, 7.866, 20.998], [9.213, 1.134, 22.873], [5.776, 8.101, 19.087], [7.461, 6.334, 24.809], [9.266, 2.723, 19.278], [2.124, 1.257, 20.784], [9.026, 8.058, 19.214], [9.456, 8.752, 15.596], [3.962, 3.53, 24.87], [5.398, 6.674, 17.575], [4.113, 9.495, 19.359], [5.709, 6.641, 20.746], [3.602, 1.262, 16.312], [2.169, 10.141, 19.547], [0.286, 10.15, 13.744], [9.102, 0.626, 11.905], [9.744, 1.361, 15.912], [0.359, 10.286, 15.723], [4.369, 10.359, 15.214], [1.889, 0.981, 15.67], [8.898, 3.046, 16.145], [2.251, 7.773, 17.013], [0.048, 3.835, 17.311], [0.32, 3.84, 19.634], [1.252, 3.828, 14.852], [4.909, 2.425, 15.461], [7.665, 8.649, 15.932], [7.488, 9.317, 19.603], [7.35, 2.034, 15.319], [6.21, 3.714, 13.756], [6.11, 2.443, 14.468], [5.909, 0.073, 19.427], [1.828, 8.813, 16.007], [8.809, 4.099, 14.611], [9.296, 5.204, 19.37], [6.344, 5.698, 19.055], [1.89, 2.646, 19.274], [3.768, 8.021, 17.414], [7.738, 3.723, 17.404], [0.38, 2.553, 21.136]]}, "structure_after_r2SCAN": {"cell_angstrom": [10.5, 10.5, 30.0], "elements": "O Si O Si O O Si Si O Si O Si O O O O Si O O O O Si Si O O O Si O O O O O Si O O O O Si O O O O Si O O Si Si Si O O O Si O O Si O O O O O O Si Si O O O O O Si Si Si Si O Hf O O Hf O O O Hf Hf O O O Hf O Hf O Hf O O Hf O O O O Hf O O O O O Hf Hf O O Hf Hf O O Hf Hf O Hf O O Hf O O O O O O O O Hf O Hf O Hf O O O O O O Hf O O O Hf Hf Hf Ta O O O O Ta O O Ta P O Ta O O Ta Ta O O P O O O O O O O O O", "tags": "0011100001111100010101111001100101010111011010111111001101100000000000111122222221121211112122221211111121212222222221211112222111221212111121111111111111111111111111111111", "positions_angstrom": [[10.264, 2.8, 5.399], [2.263, 7.018, 6.944], [0.438, 7.303, 18.15], [8.109, 1.791, 10.938], [3.982, 7.45, 10.674], [3.798, 2.827, 8.189], [10.419, 5.594, 7.439], [8.931, 3.667, 5.908], [3.517, 6.931, 5.941], [5.052, 8.322, 11.474], [4.214, 1.052, 9.996], [3.595, 2.521, 9.738], [7.574, 5.358, 12.476], [5.718, 9.513, 10.648], [2.628, 7.058, 8.524], [5.298, 7.05, 7.764], [6.586, 6.3, 8.357], [4.986, 0.987, 13.395], [7.691, 7.498, 8.422], [8.727, 6.783, 10.659], [1.378, 5.684, 6.76], [-0.231, 0.388, 12.366], [4.618, 9.976, 13.902], [9.132, 2.47, 9.878], [0.729, -0.036, 11.124], [4.754, 1.205, 6.247], [3.985, 2.627, 6.584], [6.812, 1.335, 10.112], [0.38, 1.79, 12.892], [5.816, 10.239, 8.218], [1.142, 0.468, 6.03], [1.067, 5.996, 16.126], [9.658, 3.0, 8.469], [4.248, 8.979, 12.712], [2.437, 2.69, 6.036], [2.067, 3.871, 12.621], [10.167, 6.987, 8.216], [7.269, 6.307, 11.221], [4.135, 3.732, 10.734], [5.95, 9.335, 14.6], [7.506, 3.908, 5.122], [1.396, 8.128, 10.463], [5.639, 0.309, 9.729], [3.308, 9.922, 7.34], [9.948, 4.217, 12.72], [5.055, 7.336, 6.177], [0.592, 9.424, 9.903], [9.056, 7.562, 9.266], [6.489, 5.74, 9.89], [7.749, 2.835, 12.114], [9.528, 9.034, 9.685], [2.567, 4.104, 11.114], [1.452, 8.335, 6.436], [1.031, 9.946, 8.436], [2.533, 7.05, 10.108], [2.034, 2.833, 10.181], [5.306, 8.948, 5.954], [2.139, 5.59, 10.669], [6.314, 7.421, 11.916], [5.923, 6.235, 5.312], [10.247, 4.506, 8.622], [1.723, 9.815, 7.014], [6.281, 4.722, 5.883], [6.855, 5.044, 7.372], [4.933, 3.802, 5.955], [8.547, 2.899, 7.291], [9.44, 5.187, 6.218], [0.447, 2.175, 7.884], [0.943, 2.064, 6.315], [4.836, 10.209, 6.912], [0.692, 3.321, 13.258], [8.353, 4.056, 12.964], [6.404, 8.942, 17.444], [-0.757, 8.749, 19.188], [-0.607, 5.719, 24.679], [-0.612, 8.16, 24.741], [8.142, 1.772, 24.318], [1.138, 5.768, 22.72], [2.888, 5.718, 24.678], [1.14, 0.52, 22.736], [1.138, 7.014, 24.31], [2.736, 3.205, 19.157], [5.766, 6.586, 16.026], [8.139, 8.493, 22.927], [3.006, 4.749, 17.531], [4.641, 1.772, 24.318], [2.236, 2.477, 17.229], [4.62, 0.932, 20.664], [-0.7, 9.678, 17.473], [1.11, 5.918, 20.534], [4.636, 5.772, 22.72], [-0.55, 4.54, 21.065], [-0.608, 4.355, 23.202], [1.139, 3.238, 22.921], [6.39, 8.161, 24.742], [-0.61, 2.917, 24.737], [2.996, 9.889, 21.059], [8.139, 7.016, 24.311], [6.43, 9.866, 21.144], [2.726, 7.119, 20.338], [2.95, -0.167, 17.708], [0.879, 4.573, 18.968], [2.947, 4.616, 20.86], [8.137, 6.082, 20.601], [2.89, 9.607, 23.218], [7.954, -0.562, 19.235], [8.142, 5.768, 22.724], [1.058, 4.046, 16.666], [6.391, 9.608, 23.221], [4.641, 3.243, 22.923], [6.391, 0.475, 24.695], [1.14, 1.77, 24.319], [-0.61, 9.607, 23.219], [8.143, 3.238, 22.919], [6.393, 4.355, 23.2], [-0.607, 0.473, 24.695], [2.888, 8.159, 24.739], [8.109, 0.806, 20.693], [2.891, 0.473, 24.694], [-0.512, 7.09, 20.627], [4.609, 2.428, 19.119], [6.346, 4.684, 21.066], [-0.712, 9.904, 21.051], [4.641, 8.497, 22.931], [6.393, 2.917, 24.733], [4.64, 0.524, 22.736], [4.639, 7.015, 24.31], [6.398, 1.951, 20.836], [6.461, 3.4, 19.285], [2.803, 1.868, 20.767], [2.889, 4.354, 23.202], [1.139, 8.493, 22.928], [6.321, 7.267, 20.864], [8.141, 0.519, 22.738], [4.746, 7.506, 18.927], [6.388, 5.72, 24.673], [8.228, 2.148, 19.109], [1.083, 0.666, 20.658], [7.99, 7.475, 19.083], [8.537, 8.383, 15.47], [2.889, 2.916, 24.735], [4.363, 6.138, 17.388], [3.068, 8.916, 19.177], [4.646, 6.054, 20.599], [2.707, 0.844, 16.211], [1.143, 9.564, 19.426], [-0.39, 9.9, 13.633], [8.796, 0.556, 11.702], [8.831, 0.978, 15.796], [-0.562, 9.903, 15.604], [3.453, 10.034, 14.988], [0.981, 0.601, 15.639], [8.045, 2.689, 16.051], [1.228, 7.335, 16.825], [-0.799, 3.362, 17.269], [-0.712, 3.269, 19.469], [0.866, 3.457, 14.854], [4.062, 2.075, 15.435], [6.74, 8.21, 15.827], [6.446, 8.726, 19.479], [6.521, 1.845, 15.134], [5.244, 3.532, 13.711], [5.207, 2.236, 14.382], [4.86, -0.531, 19.294], [0.881, 8.424, 15.846], [8.243, 3.856, 14.6], [8.251, 4.64, 19.26], [5.198, 5.079, 18.897], [0.898, 2.108, 19.216], [2.737, 7.526, 17.303], [6.823, 3.346, 17.281], [-0.681, 1.958, 20.987]]}, "run_times": ["melt and quench of 2 cells with the learned potential PET-MAD, 64 runs (172 atoms): 3,131 to 8,071 s each on 4 vCPUs (AMD EPYC).", "r²SCAN relaxation, 128 runs (172 atoms): 114 to 1,486 s each on 16 vCPUs (AMD EPYC, Intel Xeon).", "HSE06 single point, 4 runs (172 atoms): 612 to 1,026 s each on 16 vCPUs (AMD EPYC, Intel Xeon)."]}